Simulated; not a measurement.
{"material": "amorphous Al₄₇Hf₃₉Si₁₄ oxide", "nominal_atomic_percent": {"Al": 17.0, "Hf": 14.1, "O": 63.83, "Si": 5.06}, "how_its_cells_were_made": "The learned potential PET-MAD-S 1.6 cooled 6 melts of about 100 atoms (starting temperature 3900 to 4500 K) at 86 to 98 K/ps, with its pressure corrected to DFT's, to 45% of their starting temperature, and then to 300 K in a few ps. VASP, in r²SCAN+rVV10 without spin, then relaxed each glass's atoms and volume at 0 K. Springs kept the hot anions from pairing. So fast a quench leaves more disorder than a real glass has, and the composition may really crystallise or unmix.", "cell": "Number 6 of 6. One cell's values scatter about the glass's.", "atoms_in_the_cell": {"Al": 18, "Hf": 14, "O": 65, "Si": 5}, "structure": {"method": "A learned potential's quench, last relaxed in r²SCAN+rVV10 by our DFT code.", "cubic_cell_side_angstrom": 10.546, "positions_angstrom": {"Al": [[9.54, 0.56, 3.74], [3.39, 6.41, 6.17], [2.64, 5.9, 10.0], [7.33, 1.13, 7.93], [6.6, 6.94, 5.79], [3.09, 1.1, 8.83], [8.04, 9.08, 4.48], [0.74, 8.56, 10.3], [5.14, 9.12, 3.67], [1.24, 10.3, 5.16], [8.0, 4.32, 0.53], [0.45, 9.16, 2.41], [2.24, 3.82, 7.87], [5.89, 3.45, 2.4], [0.17, 3.88, 3.47], [4.82, 4.29, 6.32], [2.63, 2.72, 5.34], [10.35, 5.39, 9.19]], "Hf": [[2.83, 4.04, 2.17], [6.14, 1.44, 5.08], [2.93, 0.46, 3.03], [10.13, 6.39, 1.63], [5.86, 7.01, 9.67], [5.4, 9.33, 7.32], [8.5, 8.22, 8.0], [5.93, 6.46, 2.27], [7.75, 8.94, 1.19], [9.98, 2.39, 6.62], [3.72, 8.99, 0.35], [7.87, 4.44, 7.75], [5.0, 4.01, 9.64], [7.99, 4.66, 4.21]], "O": [[3.49, 10.37, 7.61], [4.66, 4.63, 2.82], [2.49, 9.15, 4.27], [0.74, 6.76, 10.32], [5.76, 8.03, 0.95], [1.51, 5.06, 8.81], [9.65, 9.18, 3.75], [1.73, 9.5, 1.0], [2.31, 6.51, 4.83], [1.25, 7.53, 2.71], [4.2, 7.5, 3.28], [9.78, 3.85, 8.16], [7.64, 5.37, 6.07], [6.52, 7.37, 7.65], [7.32, 9.89, 8.01], [7.24, 4.58, 2.12], [6.84, 8.85, 3.12], [0.98, 4.76, 2.0], [5.66, 8.62, 5.41], [5.81, 0.76, 6.88], [2.14, 8.75, 9.15], [4.2, 9.74, 2.15], [10.33, 0.82, 5.39], [10.29, 1.12, 0.2], [9.26, 1.14, 8.24], [4.21, 5.77, 8.91], [1.35, 0.92, 8.82], [3.44, 7.94, 7.0], [4.9, 0.34, 4.09], [4.16, 0.62, 10.18], [7.71, 7.99, 9.86], [0.86, 0.17, 3.2], [9.54, 5.04, 0.21], [9.64, 3.56, 5.02], [5.52, 5.52, 0.53], [8.74, 0.29, 2.05], [8.17, 8.07, 5.92], [7.85, 0.35, 4.64], [6.73, 2.99, 3.9], [8.06, 6.93, 1.72], [1.83, 3.58, 4.05], [7.12, 4.76, 9.6], [5.48, 2.58, 0.91], [9.94, 8.51, 1.11], [3.29, 7.13, 0.51], [1.45, 2.76, 6.73], [6.33, 1.88, 9.23], [7.81, 2.51, 6.79], [3.09, 4.7, 6.62], [2.5, 1.02, 4.97], [3.18, 4.36, 0.24], [5.8, 4.0, 7.69], [6.87, 6.34, 4.06], [3.06, 2.12, 2.08], [10.1, 9.43, 9.18], [6.6, 10.54, 0.56], [4.45, 2.86, 5.39], [9.18, 6.32, 8.22], [3.47, 2.8, 8.63], [9.91, 2.35, 2.73], [4.88, 8.7, 9.2], [1.16, 9.37, 6.66], [5.05, 5.96, 5.83], [9.61, 5.34, 3.32], [8.22, 2.62, 0.65]], "Si": [[5.7, 1.17, 0.01], [2.57, 7.6, 3.71], [10.4, 0.53, 9.24], [9.28, 1.66, 1.34], [2.43, 9.08, 7.59]]}}, "density": {"method": "The volume that VASP's r²SCAN+rVV10 gave after the learned potential's quench.", "known_error": "It was 4% from the measured density (root mean square) in 45 oxide glasses and dense films.", "g_per_cm3": 5.9}, "thermal_conductivity": {"method": "Calculated by the harmonic theory of Allen and Feldman, in r²SCAN+rVV10 without spin, by our plane-wave PAW DFT code. That relaxed the cell's atoms again at its volume, to 0.003 eV/Å, and found its force constants by perturbation theory, at 500 eV and Γ. They were interpolated to 4×4×4 wavevectors, with the long-ranged forces of the Born charges. A mode's diffusivity sums its couplings to the others by the heat flux, and we gave that sum's delta function a Gaussian's standard deviation of 1.4 meV, which is four spacings of the lower half of the modes. The modes have Bose–Einstein statistics, and the structure is frozen at every temperature. Anharmonicity, the long free paths of sound waves, any electrons' heat and a film's interfaces are left out.", "known_error": "It usually reads low, and it failed its check on films. For about 55 bulk oxide glasses at room temperature, it gave a median 0.8 of the measured value, and 0.65 to 1.1 for eight in ten. About a quarter of those were measured as diffusivities, which we multiplied by our own heat capacities. For 19 oxide and nitride films the median was 0.8 too, but that range was 0.5 to 1.6, and it predicted the changes between one laboratory's films no better than assuming none. In–Zn and In–Ga–Zn oxides read 0.45 to 0.75, and no oxide of Hf or Zr could be checked. Other temperatures are nearly unchecked, and the cold values can be much lower still, as Si₃N₄'s was at 100 K.", "at_300_k_w_per_m_k": 0.918, "along_x_y_and_z_at_300_k_w_per_m_k": [0.954, 0.868, 0.932], "by_temperature_w_per_m_k": {"100 K": 0.362, "150 K": 0.554, "200 K": 0.71, "250 K": 0.829, "300 K": 0.918, "400 K": 1.03, "500 K": 1.1, "600 K": 1.14}}, "dielectric_response": {"method": "Perturbation theory in r²SCAN+rVV10 by our DFT code, on a shifted 2×2×2 mesh, with the ions' part from the harmonic modes at Γ. One soft mode can dominate that part in a cell.", "known_error": "These weren't themselves checked against measurements. In 356 oxide cells both constants were a median 2% above those of a method in VASP, whose static constant erred by about 25% against measured oxides. That one was 1.6 to 1.8 times too high for five of nine films with much La or Zr, and only 0.4 to 0.6 of the four highest measured constants, those of Nb₂O₅, SrTa₂O₆, LaLuO₃ and a bismuth borate.", "electronic_dielectric_constant": 3.4, "static_dielectric_constant": 11.8, "mean_born_charges_e": {"Al": 2.94, "Hf": 4.72, "O": -2.09, "Si": 3.35}}, "run_times": ["r²SCAN+rVV10 relaxation, perturbation theory with a field and Allen–Feldman sums in our DFT code (102 atoms): 1,005 s on 16 vCPUs (AMD EPYC)."]}